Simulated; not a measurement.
{"formula": "LiPaPt6", "space_group": "P4/mmm", "property": "Bader charges", "method": {"name": "r²SCAN, with Bader's analysis of the density", "program": "our DFT code", "known_error": "In our tests on over 100 crystals, our DFT code's and VASP's mean charges of an element differed by 0.01 e in the median, and by about 0.3 e at most, in perchlorates, where our DFT code's match a calculation with all the electrons."}, "notes": ["A Bader charge is not an oxidation state: in a salt it's usually smaller, and in an alloy it also counts how the atoms share the space.", "Our own script averages the atoms' charges, and gives any maximum of the density on a bond between two like atoms of a non-metal or metalloid to those atoms.", "Electrons between the atoms, as in an electride, count as an atom's unless the density has a maximum there.", "The values leave out spin–orbit coupling.", "The remaining notes are on the crystal's structure and ground state.", "Few compounds of Pa have been made, so a missing competing phase is likelier than usual.", "DFT can miss strong correlation in the 5f bands of protactinium, so the real states at the Fermi level may be quite different."], "structure": {"cell": {"a": 5.69, "c": 4.007}, "sites": [["Li", "1a", 0, 0, 0], ["Pa", "1c", 0.5, 0.5, 0], ["Pt", "2f", 0, 0.5, 0], ["Pt", "4k", 0.2442, 0.2442, 0.5]], "relaxed_in": "r²SCAN", "starting_structure": "a calculated one from the Alexandria database"}, "values": {"mean_charges_e": {"Li": 0.88, "Pa": 1.94, "Pt": -0.47}, "mean_basin_volumes_Å3": {"Li": 3.2, "Pa": 15.9, "Pt": 18.4}}, "ground_state": {"method": "r²SCAN", "program": "our DFT code", "energy_above_hull_meV_per_atom": 0, "magnetic_order": "none"}, "run_times": {"this_property": ["Our DFT code, r²SCAN single point with Bader charges (8 atoms, 648 k-points): 29 s on 4 vCPUs (Intel Xeon)."]}}